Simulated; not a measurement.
{"formula": "Tl2CuI2F2", "space_group": "P-1", "property": "relaxed structure and formation energy", "method": {"name": "r²SCAN+rVV10", "program": "our DFT code", "known_error": "On layered crystals in our tests, it missed measured formation enthalpies by 0.08 eV per atom and volumes by 1.9% on average. Its competing phases and elements may have used any of our builds. Put on one zero, their energies agreed within 0.13 meV per atom in nine of ten, but about one magnetic run in fifty ended in another state."}, "notes": ["A learned potential took the relaxation's first steps, and DFT finished it. No distortion of lower symmetry was looked for, except any that an order of spins or orbitals brings, so the crystal may be unstable against one.", "The values with spin–orbit coupling rest on a further run, with no atom moved and the spins started along c. All the others leave it out. In our tests on six compounds, our DFT code and VASP differed by 0.01 eV per atom on average in the coupling's effect on the formation energy.", "The hull is built from a list of measured and predicted phases of these elements, in the same method. Most of those were relaxed by a learned potential and then loosely by DFT, which in a few left the potential's cell as it was.", "In our tests the cohesive energies of 22 transition metals missed by 0.4 eV per atom on average, and a compound carries its elements' errors in proportion.", "Without spin–orbit coupling, which lowers free atoms of Tl, Pb, Bi and Po, the cohesive energy is too high.", "The formation energy is relative to hcp Tl, fcc Cu, solid I₂ and F₂ molecules.", "Our list of phases has no other structure of this formula, so none was compared.", "r²SCAN binds monovalent Cu in halides too weakly against divalent Cu and the metal, by 0.3 to 0.5 eV for each Cu atom in our tests against measurement. So it makes the real CuCl, CuBr and CuI unstable, and halides with less Cu too stable.", "Its gap is called direct or indirect in the zone of the magnetic cell, which is twice as large as the crystal's primitive cell and folds its bands.", "Without a U, the gap in r²SCAN+rVV10 of a compound with moments on an open d shell can be several times too narrow.", "r²SCAN+rVV10 can choose the wrong magnetic order, or give one to a crystal that really has none."], "values": {"formation_energy_eV_per_atom": -1.198, "energy_above_hull_meV_per_atom": 24, "cohesive_energy_eV_per_atom": 3.13, "band_gap_eV": 0.6, "gap_is_direct": false, "least_direct_gap_eV": 0.73, "density_g_per_cm3": 7.07, "volume_Å3_per_atom": 25.65, "magnetic_order": "antiferromagnetic", "kind_of_order_is_decided_in_this_method": true, "net_moment_μB_per_formula_unit": 0.0, "formation_energy_with_spin_orbit_eV_per_atom": -1.144, "band_gap_with_spin_orbit_eV": 0.5, "dimensions_of_bonding": 2, "is_polar": false, "nearest_neighbours_Å": {"Cu–F": 1.86, "Tl–F": 2.68, "Cu–I": 2.71}, "neighbours": {"Tl": "3 F (2 at 2.68 and 1 at 2.80 Å) and 5 I at 3.45 to 3.73 Å [1 more I at 4.26 Å]", "Cu": "2 F at 1.86 Å (180° apart) and 4 I (2 at 2.71 and 2 at 3.23 Å) [CuF₂I₄ octahedron, uneven bonds, angles 87 to 93°]", "I": "2 Cu at 2.71 and 3.23 Å and 5 Tl at 3.45 to 3.73 Å", "F": "1 Cu at 1.86 Å and 3 Tl (2 at 2.68 and 1 at 2.80 Å)"}, "shortest_distances_of_other_pairs_Å": {"Tl–Cu": 3.89, "Tl–Tl": 4.0}, "lowest_mixture_of_other_formulas": [{"formula": "TlCuF3", "space_group": "I4/mcm", "share_of_atoms": 0.476, "formation_energy_eV_per_atom": -1.934, "structure_is_from": "our own calculations"}, {"formula": "TlI", "space_group": "Cmcm", "share_of_atoms": 0.349, "formation_energy_eV_per_atom": -0.724, "structure_is_from": "the Materials Project"}, {"formula": "Cu3I4", "space_group": "P-43m", "share_of_atoms": 0.111, "formation_energy_eV_per_atom": -0.217, "structure_is_from": "OQMD"}, {"formula": "TlI3", "space_group": "Pnma", "share_of_atoms": 0.064, "formation_energy_eV_per_atom": -0.383, "structure_is_from": "the Materials Project"}], "energy_above_that_mixture_meV_per_atom": 24}, "structure": {"cell": {"a": 4.316, "b": 6.585, "c": 7.017, "alpha": 99.85, "beta": 104.54, "gamma": 105.77}, "sites": [["Tl", "2i", 0.4366, 0.6296, 0.2606], ["Cu", "1a", 0, 0, 0], ["I", "2i", 0.2233, 0.8214, 0.7057], ["F", "2i", 0.095, 0.2642, 0.9273]], "relaxed_in": "r²SCAN+rVV10", "before_relaxation": {"source": "a calculated one from the Alexandria database", "space_group": "P-1", "cell": {"a": 4.409, "b": 6.702, "c": 7.441, "alpha": 102.51, "beta": 103.65, "gamma": 105.32}, "sites": [["Tl", "2i", 0.4404, 0.6422, 0.258], ["Cu", "1a", 0, 0, 0], ["I", "2i", 0.1967, 0.8096, 0.7093], ["F", "2i", 0.0953, 0.2626, 0.9321]]}}, "notes_on_the_results": {"notes": ["Through its 5 I and 3 F, Tl shares faces with 3 Tl and 1 Cu, edges with 6 Tl and 3 Cu, and corners with 4 Tl and 4 Cu. Through its 4 I and 2 F, Cu shares faces with 2 Tl, edges with 6 Tl and 2 Cu, and corners with 8 Tl.", "The strongest bonds, judged by their lengths, form layers, and the shortest contact between those is Tl–I at 3.60 Å.", "Spin–orbit coupling changes the gap by at most a third, and on average narrows the direct gaps by under a third of the least one, so the bands are taken not to be inverted by it."]}, "run_times": {"relaxation_and_ground_state": ["The learned potential PET-MAD, first guess at the structure, which DFT may not use (7 atoms): 9 s on 4 vCPUs (AMD EPYC).", "Our DFT code, r²SCAN+rVV10 single point, 7 runs (7 atoms): from 10 s (72 k-points, light settings) to 30 s (60 k-points, spin-polarised) on 4 vCPUs (Intel Xeon), summing to 2.2 min.", "Our DFT code, r²SCAN+rVV10 single point, 9 runs (spin-polarised): from 5 s (7 atoms, 90 k-points, light settings) to 23 s (7 atoms, 320 k-points) on 16 vCPUs, summing to 93 s.", "Our DFT code, r²SCAN+rVV10 relaxation, 4 runs (spin-polarised): from 26 s (7 atoms, 270 k-points, 2 steps) to 53 s (14 atoms, 140 k-points, 5 steps) on 16 vCPUs (Intel Xeon), summing to 2.4 min.", "Our DFT code, r²SCAN+rVV10 single point with band energies, 3 runs (14 atoms, spin-polarised): from 6 s (36 k-points, bands at 15 k-points) to 2.8 min (140 k-points, bands at 204 k-points) on 16 vCPUs, summing to 3.6 min.", "Our DFT code, r²SCAN+rVV10+SOC single point with band energies, 2 runs (14 atoms, 36 k-points): 43 s (with a search for the band edges over many further k-points) and 44 s (bands at 15 k-points) on 16 vCPUs (Intel Xeon).", "Together these used 2.6 vCPU-hours."]}}